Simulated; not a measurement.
{"material": "amorphous Sc₀.₈Ta₀.₂O₁.₇ on Ge", "family": "amorphous insulators on silicon, germanium and other cubic channels", "design": {"channel": "Ge", "host": "Sc", "guest": "Ta", "share": 0.2, "nitrogen": 0}, "what": "one periodic stack of amorphous Sc₀.₈Ta₀.₂O₁.₇ and Ge(001), with two interfaces", "formula": "Sc37Ta9Ge88O94", "method": "A stack is periodic, with two abrupt interfaces on Ge(001), and has no native oxide, interlayer, hydrogen or fixed charge. The insulator has just enough extra anions to take the electrons of the faces' cut bonds. The insulator was melted and quenched between the faces by the learned potential PET-MAD, with every mass set to 25 u, under restraints that keep the channel whole, its back bonds free of anions, the anions apart and the film unpolarised. Then r²SCAN relaxed it for up to about eight steps at one k-point, with the channel's inner planes held, and lined up the two sides by the potentials at their atoms. The insulator's edges are medians over 6 cells of the glass alone, which PET-MAD quenched and r²SCAN relaxed. They are from PBE0 with 1/ε∞ of exact exchange, in one snapshot of PET-MAD's zero-point and 300 K vibrations. The channel's edges are HSE06's at r²SCAN's lattice, with the valence edge raised as spin–orbit coupling raises r²SCAN's. The code is our DFT code, but for the channel's lattice and spin–orbit shift and the glass's ε∞, which are VASP's.", "check_against_measurements": {"summary": "This method failed its check, against internal photoemission from one group on 12 channels and photoemission from seven groups on silicon. Between channels, a change in the insulator's conduction edge over the channel's valence edge was 0.68 eV off (root mean square), where 0.5 was allowed and predicting no change gives 0.70. A change of insulator was 0.69 eV off for electrons, against 0.64, and 0.87 for holes, against 0.92. Without silica, both were about twice as far off as predicting no change. Against internal photoemission, the conduction edges of insulators other than silica lay 0.5 eV too low on silicon, on average, and 0.5 eV too high on germanium. Barriers for holes were 0.7 eV too high on average, and Al₂O₃'s and HfO₂'s on silicon 0.9 to 2.3 eV too high. Nine of the alloy channels weren't compared, SiGe among them. The channel's gap, which the barrier for electrons subtracts, is unchecked, as are the density, the permittivity and the bonds.", "properties": {}}, "caveats": ["The potential feels no long-range field, and it sets where the ions near the interface end up, and so the interface's dipole. Melting eight pairs again in r²SCAN moved their mean barriers by up to 0.7 eV, and the standard errors leave that out.", "A stack has a gap if r²SCAN gives it over 0.3 eV at its one k-point. The others are averaged in, and the mean is unsound if they are the majority.", "By our own rule, a cell is partly crystallised if its cations' strongest Bragg peak is over half a perfect crystal's. Glassy ones have 0.15 to 0.4 of it, and some lie between.", "The hybrid's gaps of these glasses can miss those of real films by about 2 eV either way. Silica's is 9.9 eV against a measured 8.9 (Afanas'ev and Stesmans, 2000)."], "this_stack": {"electron_barrier_ev": 2.268, "hole_barrier_ev": 2.892, "r2scan_gap_at_one_k_point_ev": 0.589}, "mean_of_all_stacks": {"electron_barrier_ev": 2.511, "hole_barrier_ev": 2.648, "percent_with_a_gap": 90.0}, "partly_crystallised": false, "strongest_bragg_peak_of_the_cations": 0.192, "mean_atom_of_the_channel_faces": {"bonds_to_insulator_anions": 2.125, "bonds_to_insulator_cations": 0.125, "bonds_along_the_face": 0.0, "share_with_under_four_bonds": 0.0}, "largest_force_left_ev_angstrom": 0.434, "quench_ps": 14.4, "structure_from_learned_potential": {"lattice_angstrom": [[11.361, 0.0, 0.0], [0.0, 11.361, 0.0], [0.0, 0.0, 32.129]], "sites_fractional": [["Ge", 0.015, 0.0205, 0.4508], ["Ge", 0.2355, 0.222, 0.4487], ["Ge", 0.9787, 0.4889, 0.4421], ["Ge", 0.281, 0.7524, 0.4441], ["Ge", 0.4776, 0.9778, 0.4386], ["Ge", 0.7806, 0.265, 0.4493], ["Ge", 0.5359, 0.5001, 0.4576], ["Ge", 0.7082, 0.7421, 0.4503], ["Ge", 0.1288, 0.3739, 0.4026], ["Ge", 0.3649, 0.1209, 0.3982], ["Ge", 0.1271, 0.8719, 0.4056], ["Ge", 0.3938, 0.61, 0.4], ["Ge", 0.6287, 0.3701, 0.4032], ["Ge", 0.8831, 0.1267, 0.4011], ["Ge", 0.6205, 0.8713, 0.3959], ["Ge", 0.8609, 0.6331, 0.4033], ["Ge", 0.0036, 0.2518, 0.3554], ["Ge", 0.2427, 0.9942, 0.3549], ["Ge", 0.9975, 0.7516, 0.3584], ["Ge", 0.2524, 0.5008, 0.3564], ["Ge", 0.499, 0.2497, 0.3567], ["Ge", 0.7531, 0.0018, 0.3562], ["Ge", 0.4969, 0.7459, 0.3529], ["Ge", 0.7466, 0.5, 0.3562], ["Ge", 0.125, 0.125, 0.3094], ["Ge", 0.375, 0.375, 0.3094], ["Ge", 0.125, 0.625, 0.3094], ["Ge", 0.375, 0.875, 0.3094], ["Ge", 0.625, 0.125, 0.3094], ["Ge", 0.875, 0.375, 0.3094], ["Ge", 0.625, 0.625, 0.3094], ["Ge", 0.875, 0.875, 0.3094], ["Ge", 0.0, 0.0, 0.2652], ["Ge", 0.25, 0.25, 0.2652], ["Ge", 0.0, 0.5, 0.2652], ["Ge", 0.25, 0.75, 0.2652], ["Ge", 0.5, 0.0, 0.2652], ["Ge", 0.75, 0.25, 0.2652], ["Ge", 0.5, 0.5, 0.2652], ["Ge", 0.75, 0.75, 0.2652], ["Ge", 0.125, 0.375, 0.221], ["Ge", 0.375, 0.125, 0.221], ["Ge", 0.125, 0.875, 0.221], ["Ge", 0.375, 0.625, 0.221], ["Ge", 0.625, 0.375, 0.221], ["Ge", 0.875, 0.125, 0.221], ["Ge", 0.625, 0.875, 0.221], ["Ge", 0.875, 0.625, 0.221], ["Ge", 0.0, 0.25, 0.1768], ["Ge", 0.25, 0.0, 0.1768], ["Ge", 0.0, 0.75, 0.1768], ["Ge", 0.25, 0.5, 0.1768], ["Ge", 0.5, 0.25, 0.1768], ["Ge", 0.75, 0.0, 0.1768], ["Ge", 0.5, 0.75, 0.1768], ["Ge", 0.75, 0.5, 0.1768], ["Ge", 0.125, 0.125, 0.1326], ["Ge", 0.375, 0.375, 0.1326], ["Ge", 0.125, 0.625, 0.1326], ["Ge", 0.375, 0.875, 0.1326], ["Ge", 0.625, 0.125, 0.1326], ["Ge", 0.875, 0.375, 0.1326], ["Ge", 0.625, 0.625, 0.1326], ["Ge", 0.875, 0.875, 0.1326], ["Ge", 0.0012, 0.002, 0.0853], ["Ge", 0.2443, 0.2596, 0.089], ["Ge", 0.0012, 0.5, 0.0882], ["Ge", 0.252, 0.752, 0.0861], ["Ge", 0.4971, 0.0051, 0.0887], ["Ge", 0.7552, 0.2457, 0.0851], ["Ge", 0.5015, 0.4963, 0.0869], ["Ge", 0.7545, 0.7488, 0.0918], ["Ge", 0.1276, 0.3845, 0.0416], ["Ge", 0.377, 0.1445, 0.0475], ["Ge", 0.1393, 0.8895, 0.0402], ["Ge", 0.3765, 0.6215, 0.0428], ["Ge", 0.6366, 0.3807, 0.0418], ["Ge", 0.8768, 0.1195, 0.036], ["Ge", 0.6292, 0.8736, 0.0511], ["Ge", 0.8966, 0.6469, 0.0481], ["Ge", 0.0213, 0.2465, 0.9961], ["Ge", 0.2481, 0.0463, 0.9982], ["Ge", 0.016, 0.7691, 0.9945], ["Ge", 0.2341, 0.5281, 0.9945], ["Ge", 0.5202, 0.2395, 0.001], ["Ge", 0.7695, 0.9465, 0.9996], ["Ge", 0.5194, 0.743, 0.0062], ["Ge", 0.7464, 0.5452, 0.0077], ["O", 0.0568, 0.8035, 0.9404], ["O", 0.5383, 0.3902, 0.7362], ["Sc", 0.453, 0.3339, 0.5255], ["Sc", 0.9304, 0.4753, 0.913], ["O", 0.1002, 0.0584, 0.8955], ["Sc", 0.1987, 0.3142, 0.6846], ["Sc", 0.0543, 0.0672, 0.6172], ["O", 0.597, 0.7413, 0.8027], ["O", 0.8232, 0.8291, 0.8889], ["O", 0.9345, 0.0063, 0.4976], ["O", 0.9068, 0.0367, 0.5796], ["Sc", 0.5437, 0.5805, 0.5972], ["O", 0.6375, 0.2986, 0.8702], ["Sc", 0.5164, 0.0989, 0.5766], ["O", 0.3824, 0.5532, 0.6418], ["Ta", 0.4633, 0.4399, 0.6872], ["Sc", 0.2832, 0.8594, 0.7441], ["Sc", 0.4095, 0.7134, 0.6736], ["O", 0.8189, 0.5346, 0.9593], ["O", 0.4755, 0.8449, 0.721], ["O", 0.8954, 0.4322, 0.7852], ["O", 0.3687, 0.3186, 0.6609], ["O", 0.4794, 0.3088, 0.952], ["O", 0.3141, 0.9531, 0.8697], ["O", 0.3165, 0.2354, 0.4958], ["O", 0.7769, 0.7931, 0.5889], ["O", 0.5792, 0.1048, 0.9847], ["O", 0.8801, 0.3837, 0.4638], ["Ta", 0.5662, 0.8775, 0.7678], ["O", 0.2042, 0.4722, 0.5541], ["Sc", 0.5343, 0.8772, 0.5202], ["Sc", 0.0604, 0.3692, 0.7807], ["Sc", 0.2506, 0.1254, 0.546], ["O", 0.7145, 0.8239, 0.4978], ["O", 0.8899, 0.3226, 0.565], ["O", 0.1283, 0.9365, 0.7628], ["O", 0.9022, 0.6899, 0.8036], ["O", 0.6321, 0.9599, 0.5643], ["Sc", 0.6002, 0.1277, 0.8328], ["Sc", 0.3277, 0.024, 0.6503], ["O", 0.5873, 0.0394, 0.891], ["O", 0.2778, 0.5266, 0.9418], ["O", 0.5057, 0.6014, 0.7109], ["O", 0.9855, 0.3092, 0.9475], ["O", 0.6393, 0.6519, 0.984], ["O", 0.1338, 0.1434, 0.9819], ["O", 0.835, 0.6063, 0.6549], ["Sc", 0.3333, 0.5915, 0.5317], ["O", 0.029, 0.5552, 0.4881], ["O", 0.939, 0.7863, 0.7318], ["O", 0.9074, 0.0584, 0.748], ["O", 0.0891, 0.5403, 0.8936], ["O", 0.8637, 0.8259, 0.9831], ["Sc", 0.1721, 0.6725, 0.9187], ["O", 0.3893, 0.9849, 0.5491], ["O", 0.8304, 0.5937, 0.8838], ["O", 0.3924, 0.8566, 0.4649], ["O", 0.5371, 0.0283, 0.7896], ["Sc", 0.0544, 0.3888, 0.5779], ["Sc", 0.4954, 0.6167, 0.8501], ["O", 0.8732, 0.0711, 0.9062], ["O", 0.2791, 0.6931, 0.7196], ["O", 0.2804, 0.0048, 0.7087], ["O", 0.1115, 0.252, 0.7366], ["O", 0.5957, 0.4688, 0.6517], ["O", 0.5884, 0.2555, 0.56], ["O", 0.6041, 0.404, 0.497], ["Sc", 0.6459, 0.8788, 0.6216], ["O", 0.6883, 0.9267, 0.9504], ["O", 0.0838, 0.5317, 0.7493], ["O", 0.459, 0.8322, 0.9676], ["O", 0.3329, 0.0536, 0.9505], ["O", 0.2014, 0.9959, 0.5959], ["Sc", 0.3075, 0.843, 0.5799], ["Sc", 0.2266, 0.44, 0.8729], ["Ta", 0.0739, 0.6532, 0.5338], ["O", 0.7402, 0.0095, 0.8353], ["O", 0.3389, 0.8458, 0.64], ["Sc", 0.5057, 0.9879, 0.9456], ["O", 0.6989, 0.5279, 0.5738], ["Ta", 0.8653, 0.9186, 0.7102], ["O", 0.1436, 0.3856, 0.6318], ["O", 0.7762, 0.2146, 0.5014], ["O", 0.7612, 0.8977, 0.6676], ["O", 0.1195, 0.8042, 0.8609], ["Sc", 0.9058, 0.5937, 0.7523], ["O", 0.437, 0.4704, 0.5663], ["O", 0.7219, 0.905, 0.7491], ["O", 0.6526, 0.519, 0.8239], ["O", 0.9893, 0.5622, 0.5739], ["O", 0.5471, 0.022, 0.4842], ["O", 0.1213, 0.6381, 0.9825], ["O", 0.3987, 0.4863, 0.4854], ["Sc", 0.7464, 0.6903, 0.9272], ["O", 0.3001, 0.4537, 0.7223], ["O", 0.991, 0.9922, 0.6773], ["Sc", 0.2646, 0.1084, 0.8939], ["Ta", 0.4927, 0.3199, 0.8935], ["O", 0.6175, 0.6908, 0.8864], ["Sc", 0.3095, 0.4055, 0.6052], ["O", 0.1291, 0.12, 0.473], ["Sc", 0.009, 0.9131, 0.8906], ["O", 0.4199, 0.1953, 0.8679], ["O", 0.3571, 0.2305, 0.576], ["Sc", 0.779, 0.3768, 0.8282], ["O", 0.1988, 0.4505, 0.8115], ["Sc", 0.7521, 0.6747, 0.8357], ["Sc", 0.7215, 0.3591, 0.5431], ["O", 0.3867, 0.8531, 0.7965], ["Sc", 0.0317, 0.8156, 0.7938], ["O", 0.403, 0.579, 0.7935], ["Sc", 0.5741, 0.5426, 0.7653], ["O", 0.9559, 0.9518, 0.8281], ["O", 0.3351, 0.6933, 0.875], ["O", 0.4215, 0.4574, 0.8743], ["O", 0.992, 0.196, 0.8217], ["O", 0.2247, 0.6924, 0.4916], ["Sc", 0.0109, 0.2156, 0.8904], ["O", 0.9705, 0.7753, 0.5333], ["O", 0.183, 0.2775, 0.8863], ["Ta", 0.2824, 0.8157, 0.8408], ["O", 0.2005, 0.7078, 0.5684], ["O", 0.7325, 0.5911, 0.7398], ["Ta", 0.7478, 0.9762, 0.8943], ["Ta", 0.8791, 0.0889, 0.8042], ["Sc", 0.9258, 0.1624, 0.5374], ["Sc", 0.8325, 0.6274, 0.5956], ["O", 0.4467, 0.7269, 0.5563], ["O", 0.195, 0.7258, 0.7929], ["O", 0.895, 0.3498, 0.8736], ["Sc", 0.6833, 0.6085, 0.6798], ["O", 0.7512, 0.2084, 0.806], ["O", 0.0907, 0.1964, 0.5661], ["O", 0.1663, 0.1482, 0.6612], ["O", 0.5014, 0.0314, 0.6324], ["Ta", 0.2516, 0.57, 0.7617], ["Sc", 0.1128, 0.0716, 0.7189], ["O", 0.5779, 0.7189, 0.6401], ["O", 0.5972, 0.6421, 0.4694], ["Sc", 0.8324, 0.8963, 0.542]]}, "structure_after_r2scan": {"lattice_angstrom": [[11.361, 0.0, 0.0], [0.0, 11.361, 0.0], [0.0, 0.0, 32.129]], "sites_fractional": [["Ge", 0.0218, 0.0122, 0.4456], ["Ge", 0.2338, 0.2207, 0.4417], ["Ge", 0.9788, 0.4789, 0.4378], ["Ge", 0.2831, 0.7488, 0.4392], ["Ge", 0.4776, 0.9783, 0.4341], ["Ge", 0.7814, 0.255, 0.4439], ["Ge", 0.5421, 0.4907, 0.453], ["Ge", 0.7115, 0.7362, 0.4462], ["Ge", 0.1288, 0.3726, 0.399], ["Ge", 0.3658, 0.1191, 0.3943], ["Ge", 0.1293, 0.8655, 0.4024], ["Ge", 0.3985, 0.6062, 0.3981], ["Ge", 0.6317, 0.3634, 0.4005], ["Ge", 0.8866, 0.119, 0.3981], ["Ge", 0.6211, 0.8682, 0.3945], ["Ge", 0.865, 0.6293, 0.4019], ["Ge", 0.003, 0.2498, 0.3534], ["Ge", 0.2417, 0.9922, 0.3527], ["Ge", 0.9968, 0.7491, 0.3561], ["Ge", 0.2541, 0.5024, 0.3546], ["Ge", 0.4991, 0.249, 0.3544], ["Ge", 0.7519, 0.9986, 0.3544], ["Ge", 0.4957, 0.7448, 0.3514], ["Ge", 0.7475, 0.4987, 0.3549], ["Ge", 0.125, 0.125, 0.3094], ["Ge", 0.375, 0.375, 0.3094], ["Ge", 0.125, 0.625, 0.3094], ["Ge", 0.375, 0.875, 0.3094], ["Ge", 0.625, 0.125, 0.3094], ["Ge", 0.875, 0.375, 0.3094], ["Ge", 0.625, 0.625, 0.3094], ["Ge", 0.875, 0.875, 0.3094], ["Ge", 0.0, 0.0, 0.2652], ["Ge", 0.25, 0.25, 0.2652], ["Ge", 0.0, 0.5, 0.2652], ["Ge", 0.25, 0.75, 0.2652], ["Ge", 0.5, 0.0, 0.2652], ["Ge", 0.75, 0.25, 0.2652], ["Ge", 0.5, 0.5, 0.2652], ["Ge", 0.75, 0.75, 0.2652], ["Ge", 0.125, 0.375, 0.221], ["Ge", 0.375, 0.125, 0.221], ["Ge", 0.125, 0.875, 0.221], ["Ge", 0.375, 0.625, 0.221], ["Ge", 0.625, 0.375, 0.221], ["Ge", 0.875, 0.125, 0.221], ["Ge", 0.625, 0.875, 0.221], ["Ge", 0.875, 0.625, 0.221], ["Ge", 0.0, 0.25, 0.1768], ["Ge", 0.25, 0.0, 0.1768], ["Ge", 0.0, 0.75, 0.1768], ["Ge", 0.25, 0.5, 0.1768], ["Ge", 0.5, 0.25, 0.1768], ["Ge", 0.75, 0.0, 0.1768], ["Ge", 0.5, 0.75, 0.1768], ["Ge", 0.75, 0.5, 0.1768], ["Ge", 0.125, 0.125, 0.1326], ["Ge", 0.375, 0.375, 0.1326], ["Ge", 0.125, 0.625, 0.1326], ["Ge", 0.375, 0.875, 0.1326], ["Ge", 0.625, 0.125, 0.1326], ["Ge", 0.875, 0.375, 0.1326], ["Ge", 0.625, 0.625, 0.1326], ["Ge", 0.875, 0.875, 0.1326], ["Ge", 0.0001, 0.0016, 0.0855], ["Ge", 0.2416, 0.2587, 0.0895], ["Ge", 0.9992, 0.5019, 0.0872], ["Ge", 0.2518, 0.7518, 0.0864], ["Ge", 0.497, 0.0042, 0.0888], ["Ge", 0.7526, 0.2483, 0.0863], ["Ge", 0.5001, 0.4971, 0.0881], ["Ge", 0.7544, 0.7485, 0.0909], ["Ge", 0.1207, 0.3775, 0.041], ["Ge", 0.3699, 0.1395, 0.0478], ["Ge", 0.1335, 0.8829, 0.04], ["Ge", 0.376, 0.6199, 0.0434], ["Ge", 0.6285, 0.3773, 0.0425], ["Ge", 0.8727, 0.1239, 0.0382], ["Ge", 0.6272, 0.8721, 0.0499], ["Ge", 0.8881, 0.6422, 0.0441], ["Ge", 0.0149, 0.2376, 0.9949], ["Ge", 0.2377, 0.0419, 0.9997], ["Ge", 0.0077, 0.7669, 0.9941], ["Ge", 0.2332, 0.5185, 0.9978], ["Ge", 0.5077, 0.2392, 0.0019], ["Ge", 0.7674, 0.9589, 0.0018], ["Ge", 0.5197, 0.7375, 0.0055], ["Ge", 0.7394, 0.5337, 0.0064], ["O", 0.036, 0.7664, 0.938], ["O", 0.509, 0.3591, 0.7344], ["Sc", 0.4404, 0.3351, 0.521], ["Sc", 0.9094, 0.4443, 0.9105], ["O", 0.073, 0.0269, 0.8985], ["Sc", 0.1758, 0.2853, 0.6824], ["Sc", 0.0308, 0.0386, 0.6148], ["O", 0.5671, 0.7047, 0.7982], ["O", 0.7949, 0.799, 0.8937], ["O", 0.9472, 0.9874, 0.4931], ["O", 0.8928, 0.0037, 0.5739], ["Sc", 0.5365, 0.5275, 0.6006], ["O", 0.6102, 0.2715, 0.8683], ["Sc", 0.4776, 0.1072, 0.5819], ["O", 0.3654, 0.5265, 0.64], ["Ta", 0.4353, 0.4112, 0.686], ["Sc", 0.2493, 0.8251, 0.743], ["Sc", 0.3907, 0.6887, 0.6706], ["O", 0.8003, 0.5088, 0.9564], ["O", 0.446, 0.8167, 0.7189], ["O", 0.8682, 0.3988, 0.7826], ["O", 0.3417, 0.2986, 0.6564], ["O", 0.4654, 0.3019, 0.9518], ["O", 0.2795, 0.9294, 0.8664], ["O", 0.3088, 0.2416, 0.4894], ["O", 0.7673, 0.767, 0.5793], ["O", 0.5685, 0.1067, 0.985], ["O", 0.8781, 0.3741, 0.4583], ["Ta", 0.5353, 0.8466, 0.766], ["O", 0.1674, 0.442, 0.5521], ["Sc", 0.5066, 0.8987, 0.5199], ["Sc", 0.0316, 0.3324, 0.7792], ["Sc", 0.2336, 0.1312, 0.5355], ["O", 0.7298, 0.8211, 0.492], ["O", 0.8678, 0.2867, 0.5651], ["O", 0.0958, 0.9027, 0.7627], ["O", 0.874, 0.6559, 0.8004], ["O", 0.5846, 0.9559, 0.5717], ["Sc", 0.5708, 0.0938, 0.8324], ["Sc", 0.2877, 0.9955, 0.6502], ["O", 0.5604, 0.0056, 0.8906], ["O", 0.2663, 0.5042, 0.9443], ["O", 0.4853, 0.5741, 0.708], ["O", 0.9654, 0.2856, 0.9453], ["O", 0.6344, 0.6415, 0.9823], ["O", 0.1304, 0.1398, 0.9787], ["O", 0.8123, 0.5825, 0.652], ["Sc", 0.3512, 0.6088, 0.5235], ["O", 0.036, 0.5336, 0.4848], ["O", 0.9103, 0.7527, 0.7283], ["O", 0.8736, 0.023, 0.7477], ["O", 0.0714, 0.5077, 0.8941], ["O", 0.8861, 0.8734, 0.9827], ["Sc", 0.1582, 0.6365, 0.9218], ["O", 0.3564, 0.9944, 0.5459], ["O", 0.8017, 0.5534, 0.8779], ["O", 0.3896, 0.8589, 0.4593], ["O", 0.5066, 0.9969, 0.7883], ["Sc", 0.028, 0.3552, 0.5787], ["Sc", 0.4589, 0.587, 0.8467], ["O", 0.8481, 0.0489, 0.8979], ["O", 0.2538, 0.6616, 0.716], ["O", 0.2423, 0.9693, 0.7087], ["O", 0.0859, 0.2212, 0.7344], ["O", 0.5778, 0.432, 0.6523], ["O", 0.5661, 0.253, 0.5592], ["O", 0.5988, 0.3901, 0.4934], ["Sc", 0.6405, 0.8347, 0.6127], ["O", 0.6833, 0.94, 0.9535], ["O", 0.0575, 0.4959, 0.7451], ["O", 0.4627, 0.8167, 0.9639], ["O", 0.3182, 0.0307, 0.9512], ["O", 0.1693, 0.9538, 0.5985], ["Sc", 0.2866, 0.8313, 0.576], ["Sc", 0.1996, 0.4061, 0.8687], ["Ta", 0.0808, 0.604, 0.5354], ["O", 0.7077, 0.9737, 0.8339], ["O", 0.338, 0.8222, 0.6343], ["Sc", 0.4957, 0.9817, 0.9492], ["O", 0.6888, 0.4976, 0.572], ["Ta", 0.8361, 0.8848, 0.7079], ["O", 0.1194, 0.362, 0.6313], ["O", 0.7719, 0.2007, 0.4956], ["O", 0.7371, 0.86, 0.6637], ["O", 0.0863, 0.7795, 0.8562], ["Sc", 0.8824, 0.5595, 0.7493], ["O", 0.4114, 0.4714, 0.5617], ["O", 0.6892, 0.8704, 0.7453], ["O", 0.6244, 0.482, 0.8198], ["O", 0.9694, 0.5298, 0.5724], ["O", 0.5361, 0.0317, 0.4805], ["O", 0.1251, 0.6311, 0.9863], ["O", 0.4028, 0.4858, 0.4798], ["Sc", 0.717, 0.6469, 0.9207], ["O", 0.2756, 0.4248, 0.7194], ["O", 0.9607, 0.9638, 0.676], ["Sc", 0.237, 0.0802, 0.8958], ["Ta", 0.4686, 0.2969, 0.8934], ["O", 0.5893, 0.6531, 0.8806], ["Sc", 0.2819, 0.3965, 0.6011], ["O", 0.1327, 0.1158, 0.4675], ["Sc", 0.9814, 0.8823, 0.8918], ["O", 0.394, 0.1678, 0.8721], ["O", 0.3324, 0.2364, 0.5693], ["Sc", 0.753, 0.3442, 0.8267], ["O", 0.1696, 0.4187, 0.8081], ["Sc", 0.7198, 0.6338, 0.8295], ["Sc", 0.7084, 0.3348, 0.5396], ["O", 0.3569, 0.8181, 0.795], ["Sc", 0.0006, 0.7837, 0.7945], ["O", 0.3741, 0.5459, 0.79], ["Sc", 0.5462, 0.5115, 0.763], ["O", 0.9228, 0.9178, 0.828], ["O", 0.3064, 0.6683, 0.8734], ["O", 0.3902, 0.4273, 0.8707], ["O", 0.9647, 0.1625, 0.8186], ["O", 0.2282, 0.6871, 0.4863], ["Sc", 0.9837, 0.1841, 0.889], ["O", 0.9864, 0.7384, 0.5345], ["O", 0.1548, 0.2442, 0.8818], ["Ta", 0.2497, 0.7902, 0.8394], ["O", 0.2151, 0.6686, 0.565], ["O", 0.7091, 0.5563, 0.7384], ["Ta", 0.7229, 0.9487, 0.8944], ["Ta", 0.8484, 0.0548, 0.804], ["Sc", 0.9094, 0.1351, 0.5337], ["Sc", 0.818, 0.6014, 0.5927], ["O", 0.4347, 0.7489, 0.5457], ["O", 0.1664, 0.6913, 0.7901], ["O", 0.8735, 0.3188, 0.8709], ["Sc", 0.6636, 0.5797, 0.6791], ["O", 0.7213, 0.1748, 0.8054], ["O", 0.0724, 0.17, 0.5623], ["O", 0.1369, 0.1201, 0.6597], ["O", 0.4346, 0.0669, 0.6367], ["Ta", 0.2212, 0.5406, 0.759], ["Sc", 0.0808, 0.0413, 0.7187], ["O", 0.5636, 0.68, 0.6347], ["O", 0.6105, 0.6282, 0.4658], ["Sc", 0.858, 0.8596, 0.5341]]}, "definitions": "The barrier for holes is the channel's valence edge less the insulator's, and that for electrons is the insulator's conduction edge less the channel's. By our own rule, the glass's valence edge passes over one filled level for every 20 anions, which in oxides usually puts it 0.2 to 0.7 eV under the highest, and with nitrogen can put it further. Its conduction edge passes over up to as many empty levels that are spread over fewer than ten atoms.", "run_times": ["r²SCAN and HSE06 on the channel's crystal in our DFT code (8 atoms): 44 s on 16 vCPUs (Intel Xeon).", "melt, quench and vibrations of the glass with PET-MAD, 6 runs (108 atoms): 968 to 3,310 s each on 4 vCPUs (AMD EPYC, Intel Xeon).", "r²SCAN relaxation of the glass in our DFT code, 6 runs (108 atoms): 245 to 1,300 s each on 16 vCPUs (AMD EPYC, Intel Xeon).", "levels of the glass in our DFT code, once with HSE06 and twice with dielectric-dependent PBE0, 6 runs (108 atoms): 256 to 630 s each on 16 vCPUs (AMD EPYC, Intel Xeon).", "melt and quench of the insulator on the channel with PET-MAD, 10 runs (228 atoms): 744 to 1,160 s each on 16 vCPUs (Intel Xeon).", "r²SCAN relaxation of the stack in our DFT code, 10 runs (228 atoms): 250 to 627 s each on 16 vCPUs (Intel Xeon)."]}